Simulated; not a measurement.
{"formula": "SmCdB5O10", "space_group": "P2_1/c", "property": "electric field gradients and quadrupole couplings", "method": {"name": "r²SCAN", "program": "our DFT code", "known_error": "In our tests on 74 crystals, 83 quadrupole couplings of various elements lay typically 10% from the measured ones, and within 25% four times in five, though small ones can be far off."}, "notes": ["The gradients are for atoms at rest. Vzz is the tensor's principal value of largest size. A coupling is the size of eQVzz/h, for the isotope's tabulated quadrupole moment Q (Stone, IAEA, INDC(NDS)-0833, 2021). A site's number counts its element's sites in the structure's order.", "Any hyperfine field from the 4f moments of Sm is left out.", "The remaining notes are on the crystal's structure and ground state.", "Sm is calculated as trivalent, with its 4f electrons held in the core, so their moment and levels are left out. Its PAW file is pslibrary's, regenerated with an added f projector that was set by agreement with VASP.", "Sm's empty 4f level may really lie below the conduction band, and narrow the gap.", "The gap in r²SCAN is usually too narrow, unless a real 4f level lies inside it."], "caution": "Some of these results are doubtful; see the notes after them.", "values": {"sites": {"Sm": {"Vzz_1e21_V_per_m2": null}, "Cd": {"Vzz_1e21_V_per_m2": 6.75, "asymmetry": 0.71}, "B1": {"Vzz_1e21_V_per_m2": 0.39, "asymmetry": 0.44, "Vzz_axis": "at 47° to its shortest bond (to O)", "isotope": "11B", "quadrupole_coupling_size_MHz": 0.381, "highest_NQR_line_MHz": 0.197}, "B2": {"Vzz_1e21_V_per_m2": 2.51, "asymmetry": 0.33, "Vzz_axis": "at 88° to its shortest bond (to O)", "isotope": "11B", "quadrupole_coupling_size_MHz": 2.47, "highest_NQR_line_MHz": 1.26}, "B3": {"Vzz_1e21_V_per_m2": -0.37, "asymmetry": 0.55, "Vzz_axis": "at 23° to its shortest bond (to O)", "isotope": "11B", "quadrupole_coupling_size_MHz": 0.366, "highest_NQR_line_MHz": 0.192}, "B4": {"Vzz_1e21_V_per_m2": 0.36, "asymmetry": 0.55, "Vzz_axis": "at 87° to its shortest bond (to O)", "isotope": "11B", "quadrupole_coupling_size_MHz": 0.35, "highest_NQR_line_MHz": 0.184}, "B5": {"Vzz_1e21_V_per_m2": 2.57, "asymmetry": 0.14, "Vzz_axis": "at 90° to its shortest bond (to O)", "isotope": "11B", "quadrupole_coupling_size_MHz": 2.52, "highest_NQR_line_MHz": 1.27}, "O1": {"Vzz_1e21_V_per_m2": 8.58, "asymmetry": 0.4, "isotope": "17O", "quadrupole_coupling_size_MHz": 5.31, "highest_NQR_line_MHz": 1.55}, "O2": {"Vzz_1e21_V_per_m2": 8.39, "asymmetry": 0.67, "isotope": "17O", "quadrupole_coupling_size_MHz": 5.2, "highest_NQR_line_MHz": 1.45}, "O3": {"Vzz_1e21_V_per_m2": 5.43, "asymmetry": 0.87, "isotope": "17O", "quadrupole_coupling_size_MHz": 3.36, "highest_NQR_line_MHz": 0.908}, "O4": {"Vzz_1e21_V_per_m2": 8.32, "asymmetry": 0.67, "isotope": "17O", "quadrupole_coupling_size_MHz": 5.15, "highest_NQR_line_MHz": 1.44}, "O5": {"Vzz_1e21_V_per_m2": 8.15, "asymmetry": 0.97, "isotope": "17O", "quadrupole_coupling_size_MHz": 5.05, "highest_NQR_line_MHz": 1.34}, "O6": {"Vzz_1e21_V_per_m2": 7.6, "asymmetry": 0.72, "isotope": "17O", "quadrupole_coupling_size_MHz": 4.7, "highest_NQR_line_MHz": 1.3}, "O7": {"Vzz_1e21_V_per_m2": 7.88, "asymmetry": 0.44, "isotope": "17O", "quadrupole_coupling_size_MHz": 4.88, "highest_NQR_line_MHz": 1.41}, "O8": {"Vzz_1e21_V_per_m2": 8.19, "asymmetry": 0.54, "isotope": "17O", "quadrupole_coupling_size_MHz": 5.07, "highest_NQR_line_MHz": 1.45}, "O9": {"Vzz_1e21_V_per_m2": -5.49, "asymmetry": 0.79, "isotope": "17O", "quadrupole_coupling_size_MHz": 3.4, "highest_NQR_line_MHz": 0.931}, "O10": {"Vzz_1e21_V_per_m2": -9.48, "asymmetry": 0.91, "isotope": "17O", "quadrupole_coupling_size_MHz": 5.87, "highest_NQR_line_MHz": 1.57}}}, "structure": {"cell": {"a": 8.578, "b": 7.889, "c": 12.588, "beta": 130.53}, "sites": [["Sm", "4e", 0.0479, 0.1792, 0.2375], ["Cd", "4e", 0.4705, 0.5955, 0.8711], ["B", "4e", 0.077, 0.676, 0.5961], ["B", "4e", 0.1471, 0.6054, 0.9901], ["B", "4e", 0.2789, 0.0309, 0.0578], ["B", "4e", 0.3321, 0.5739, 0.2485], ["B", "4e", 0.4699, 0.1763, 0.9049], ["O", "4e", 0.0225, 0.733, 0.9747], ["O", "4e", 0.1041, 0.1155, 0.9256], ["O", "4e", 0.1257, 0.5611, 0.8776], ["O", "4e", 0.1855, 0.7058, 0.2192], ["O", "4e", 0.2164, 0.5317, 0.6372], ["O", "4e", 0.2904, 0.5327, 0.1178], ["O", "4e", 0.306, 0.0822, 0.7977], ["O", "4e", 0.333, 0.6183, 0.5128], ["O", "4e", 0.4139, 0.1683, 0.4191], ["O", "4e", 0.4585, 0.1387, 0.1484]], "relaxed_in": "r²SCAN", "starting_structure": "a measured one from the Crystallography Open Database"}, "ground_state": {"method": "r²SCAN", "program": "our DFT code", "energy_above_hull_meV_per_atom": 0, "magnetic_order_without_4f_moments": "none"}, "notes_on_the_results": {"notes": ["In 10²¹ V/m², Vzz comes out as −19.0 (asymmetry 0.82) at Sm. That isn't given as a value, since the 4f electrons are frozen as a round shell, which leaves out their own gradient.", "By Löwdin's projections, B1's p orbital along the axis of Vzz holds 0.58 electrons, and the two across it 0.60 each on average; B2's p orbital along the axis of Vzz holds 0.53 electrons, and the two across it 0.63 each on average; B5's p orbital along the axis of Vzz holds 0.53 electrons, and the two across it 0.63 each on average. These counts move charge from anions to cations, so they compare only between sites with like neighbours, and to about 0.03 electron. In our tests an imbalance of under 0.2 electron followed the gradient poorly.", "Where the asymmetry is near 1, Vzz's sign and axis say little."]}, "run_times": {"this_property": ["Our DFT code, r²SCAN single point with electric field gradients (68 atoms, 75 k-points): 31 s on 16 vCPUs (AMD EPYC).", "Our DFT code, r²SCAN single point (68 atoms, 75 k-points): 49 s on 16 vCPUs (AMD EPYC).", "Together these used 21 vCPU-minutes."]}}